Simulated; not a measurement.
{"formula": "Ti2W2Mn", "space_group": "I4/mmm", "property": "Bader charges", "method": {"name": "r²SCAN, with Bader's analysis of the density", "program": "our DFT code", "known_error": "In our tests on over 100 crystals, our DFT code's and VASP's mean charges of an element differed by 0.01 e in the median, and by about 0.3 e at most, in perchlorates, where our DFT code's match a calculation with all the electrons."}, "notes": ["A Bader charge is not an oxidation state: in a salt it's usually smaller, and in an alloy it also counts how the atoms share the space.", "Our own script averages the atoms' charges, and gives any maximum of the density on a bond between two like atoms of a non-metal or metalloid to those atoms.", "Electrons between the atoms, as in an electride, count as an atom's unless the density has a maximum there.", "The values leave out spin–orbit coupling.", "The remaining notes are on the crystal's structure and ground state.", "r²SCAN can give a metal moments that are too large, or that the real one lacks, and can choose the wrong order."], "structure": {"cell": {"a": 3.15, "c": 15.643}, "sites": [["Ti", "4e", 0, 0, 0.4018], ["W", "4e", 0, 0, 0.2017], ["Mn", "2a", 0, 0, 0]], "relaxed_in": "r²SCAN", "starting_structure": "a calculated one from the Alexandria database"}, "values": {"mean_charges_e": {"Ti": 1.13, "W": -0.69, "Mn": -0.87}, "mean_basin_volumes_Å3": {"Ti": 10.7, "W": 19.1, "Mn": 18.0}}, "ground_state": {"method": "r²SCAN", "program": "our DFT code", "energy_above_hull_meV_per_atom": 39, "magnetic_order": "ferromagnetic"}, "run_times": {"this_property": ["Our DFT code, r²SCAN single point with Bader charges (5 atoms, 1,152 k-points, spin-polarised): 54 s on 4 vCPUs (AMD EPYC)."]}}